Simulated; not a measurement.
{"material": "A monolayer of In₂Se₂Te (Se–In–Se–In–Te from the bottom), of α-In₂Se₃'s type", "series": ["Monolayers of α-In₂Se₃'s type, with Se–X–Se–X–Te from the bottom: the element X changes", "Monolayers of α-In₂Se₃'s type, with Se–In–Se–In–X from the bottom: the element X changes", "Monolayers of α-In₂Se₃'s type, with X–In–Se–In–Te from the bottom: the element X changes", "Monolayers of α-In₂Se₃'s type, with Se–In–X–In–Te from the bottom: the element X changes"], "method": "Plane-wave PAW DFT in VASP, with static nuclei and a dipole correction, for a free-standing layer. It's relaxed in r²SCAN+rVV10 at 500 eV and 9×9 k-points, and everything is relaxed again in each of r²SCAN, PBEsol and LDA. In r²SCAN+rVV10, r²SCAN, PBEsol and LDA, in which some of its forms have small gaps, the energies of its path and forms are instead from single points on those structures, with 18×18 k-points. The search's forms have no such points. The polar form's lattice is relaxed. HSE06 gives single points on the r²SCAN+rVV10 structures, at 350 eV and 6×6 k-points. Levels are generalised Kohn–Sham ones, on the mesh and the lines of symmetry, or for HSE06 on its mesh and at the main method's edges and valleys. Spin–orbit coupling is left out unless it's named, and starts with spin were tried in r²SCAN+rVV10. The layer's type of structure is assumed, and it may never have been made in that form. The polar form is tested by shaking it and relaxing it again without symmetry, in one cell. A reversal is the same in every cell, on the polar form's lattice. Its path is a climbing-image elastic band without symmetry, by way of the lowest of several forms that lie midway between the polarities. Any other of those that lies under that band's top gets a band too, and the lowest top, to within 1%, is the barrier. It's tested for a lower way beside it, by its curvatures or, if it's a midway form, by a shake. HSE06's barrier is only the highest of its energies at the summits and wells of r²SCAN+rVV10's path, and not its own saddle's. Real layers switch by nuclei and moving walls, so the barrier gives no coercive field or Curie temperature. Where a gap is closed, or so small that the smearing lets charge cross it, those k-points are too few. So unless a doubt says otherwise, the levels there, and any step and moved electrons, are from single points with 30×30 k-points and a smearing of 0.01 eV. Those points aren't used for the structures, energies or paths. The FFT grids are set by hand, so that compared runs share them, and VASP warns wherever one is under its accurate size.", "definitions": "The cell is hexagonal, with 5 atoms. In the polar form the planes are stacked as AbBcA from the bottom, so that the lower metal is fourfold and the upper one sixfold, and reversal swaps those. The polar shift is the middle anion's height over the metals' mean. A metal counts as sixfold if its second distance to that anion is under 1.38 times its first, unless both metals' are over 1.3 times and they have slid over 0.3 of the lattice constant from the stacking AbCaB. The potential's step is the electrostatic potential in the vacuum above less that below, and so is positive where the dipole points up. An electron's vacuum level is that much higher below than above. The polarisation is the dipole per area, which is ε₀ times the step. The barrier is the top of the path over the polar form, with that form's lattice held.", "known_errors": ["Against measurements, r²SCAN+rVV10's mean absolute error, as a share of their mean, is 0.4% for lattice constants (16 values; 8% in changes between like cases, with 15 of 16 the right way; mark met); 21% for polar displacements in the types of NbOI₂ and CuInP₂S₆ (8 values, mostly too low; 33% in changes between like cases, with 5 of 5 the right way; mark missed); 5% for the metals' pairing in NbOI₂'s type (3 values, mostly too high; 16% in changes between like cases, with 3 of 3 the right way; mark met); and it's right on whether one cell is polar, antipolar or centred for 17 of 17 compounds (mark met). The marks are our own, and were set beforehand. Nearly all those measurements are of bulk crystals, and some at room temperature. They don't include the lattices of SnS, SnSe, GeS or GeSe, on which the methods differ far more.", "Polarisations and barriers weren't checked against measurements. In an early sample of these monolayers, r²SCAN+rVV10's barriers differ from the RPA's by 4.6% (4 cases, mostly above, and 8% at worst). A barrier depends steeply on the lattice. Repeats with other shakes and four times the search found no lower form, and moved the relaxed barriers by up to 0.2 meV a cell in SnS, GeSe and In₂Se₃, and 2.5 meV (0.9%) in CuInP₂S₆.", "In an early sample, Quantum ESPRESSO differs from VASP by 0.1% (2 cases, mostly below, and 0.8% at worst) in the polarisation, and 3.0% (2 cases, and 47% at worst) in the barrier. Each such percentage is the sum of the differences' sizes over the sum of the values'. A later case can differ by more than the sample's worst.", "Band edges and gaps weren't checked against measurements. These methods' gaps, HSE06's included, are usually under a free layer's quasiparticle gap."], "doubts": ["Some of these results are doubtful; see the notes after them."], "verdict": {"r²SCAN+rVV10": "The polar form is a local minimum.", "r²SCAN": "The polar form is a local minimum.", "PBEsol": "The polar form is a local minimum.", "LDA": "The polar form is a local minimum.", "methods_agree_on_whether_it_has_a_stable_polar_form": "yes", "lower_forms": "Another form, listed below or met on the path of reversal, lies under it by at least 2 meV a cell in r²SCAN+rVV10 and 4 meV a cell in r²SCAN."}, "form_relaxed_from_a_polar_start": {"r²SCAN+rVV10": {"lattice_A": [4.144], "thickness_A": 6.87, "polar_shift_A": 0.436}, "r²SCAN": {"lattice_A": [4.169], "thickness_A": 6.86, "polar_shift_A": 0.437}, "PBEsol": {"lattice_A": [4.131], "thickness_A": 6.87, "polar_shift_A": 0.461}, "LDA": {"lattice_A": [4.09], "thickness_A": 6.82, "polar_shift_A": 0.459}, "r²SCAN+rVV10_bonds_A": ["In: 1 Se at 2.52, 3 Se at 2.67", "In: 3 Te at 2.84, 3 Se at 2.90"], "polarisation_pC_per_m": {"r²SCAN+rVV10": -8.76, "r²SCAN": -8.5, "PBEsol": -7.45, "LDA": -7.56, "HSE06": -9.08}, "potential's_step_V": {"r²SCAN+rVV10": -0.989, "r²SCAN": -0.96, "PBEsol": -0.842, "LDA": -0.853, "HSE06": -1.025}, "gap_eV": {"r²SCAN+rVV10": 0.139, "r²SCAN": 0.174, "PBEsol": -0.009, "PBEsol with spin–orbit coupling": 0.015, "LDA": -0.015, "HSE06": 0.418}, "valence_and_conduction_edges_against_the_vacuum_above_eV": {"r²SCAN+rVV10": [-5.56, -5.421], "r²SCAN": [-5.606, -5.432], "PBEsol": [-5.281, -5.291], "PBEsol with spin–orbit coupling": [-5.141, -5.126], "LDA": [-5.399, -5.414], "HSE06": [-5.74, -5.322]}, "their_places": {"r²SCAN+rVV10": ["Γ", "Γ"], "PBEsol with spin–orbit coupling": ["0.10 of the way from Γ to K", "0.10 of the way from Γ to K"], "HSE06": ["Γ", "Γ"]}}, "reversed_form_on_the_same_lattice": {"energy_meV_per_cell": {"r²SCAN+rVV10": -1.7, "r²SCAN": -4.0, "PBEsol": 0.7, "LDA": 0.3}, "potential's_step_V": {"r²SCAN+rVV10": 1.516, "r²SCAN": 1.497, "PBEsol": 1.392, "LDA": 1.426, "HSE06": 1.544}, "r²SCAN+rVV10_bonds_A": ["In: 3 Se at 2.71, 3 Se at 2.91", "In: 1 Se at 2.51, 3 Te at 2.80"], "gap_eV": {"r²SCAN+rVV10": 1.763, "r²SCAN": 1.742, "PBEsol": 1.343, "PBEsol with spin–orbit coupling": 1.197, "LDA": 1.327, "HSE06": 2.115}, "valence_and_conduction_edges_against_the_vacuum_above_eV": {"r²SCAN+rVV10": [-5.284, -3.52], "r²SCAN": [-5.301, -3.558], "PBEsol": [-5.033, -3.69], "PBEsol with spin–orbit coupling": [-4.859, -3.662], "LDA": [-5.158, -3.832], "HSE06": [-5.505, -3.39]}, "their_places": {"r²SCAN+rVV10": ["0.36 of the way from Γ to M", "Γ"], "PBEsol with spin–orbit coupling": ["Γ", "Γ"], "HSE06": ["0.33 of the way from Γ to M", "Γ"]}}, "other_forms'_energies_on_that_lattice_meV_per_cell": {"with sixfold metals and the middle anion centred (AbCaB)": {"r²SCAN+rVV10": 200.56, "r²SCAN": 270.52, "PBEsol": 162.04, "LDA": 122.21, "HSE06": 320.85}, "polar, but stacked as AbBaC": {"r²SCAN+rVV10": 8.18, "r²SCAN": 7.24, "PBEsol": 10.94, "LDA": 13.08}, "with sixfold metals and the middle anion off-centre": {"PBEsol": 52.37, "LDA": 35.83}}, "other_forms'_energies_on_their_own_lattices_meV_per_cell": {"with sixfold metals and the middle anion centred (AbCaB)": {"r²SCAN+rVV10": 140.67, "r²SCAN": 215.99, "PBEsol": 74.15, "LDA": 26.88}, "with sixfold metals and the middle anion off-centre": {"r²SCAN+rVV10": 39.03, "PBEsol": 24.76, "LDA": 6.47}, "polar, but stacked as AbBaC": {"r²SCAN+rVV10": 8.08, "r²SCAN": 7.15, "PBEsol": 10.76, "LDA": 12.91}, "with the polarity reversed": {"r²SCAN+rVV10": -1.82, "r²SCAN": -4.06, "PBEsol": 0.44, "LDA": -0.13}}, "reversal_with_the_lattice_held": {"barrier_meV_per_cell": {"r²SCAN+rVV10": 68.7, "r²SCAN": 106.68, "PBEsol": 69.6, "LDA": 63.76, "HSE06": 122.17}, "barrier_back_from_the_reversed_form_meV_per_cell": {"r²SCAN+rVV10": 70.43, "r²SCAN": 110.65, "PBEsol": 68.87, "LDA": 63.5}, "methods_agree_that_the_top_is_above_the_polar_form": "yes", "route": {"r²SCAN+rVV10": "Relaxed along its whole length. On part of it both metals are sixfold.", "r²SCAN": "Relaxed along its whole length. On part of it both metals are sixfold.", "PBEsol": "Relaxed along its whole length. On part of it both metals are sixfold.", "LDA": "Relaxed along its whole length. On part of it both metals are sixfold."}, "r²SCAN+rVV10_path": {"distance_over_all_atoms_A": [0.0, 0.38, 0.77, 1.16, 1.54, 1.93, 2.34, 2.72, 3.12, 3.52, 3.91, 4.29, 4.68, 5.07], "energy_meV_per_cell": [0.0, 7.4, 22.7, 40.5, 52.6, 57.2, 61.1, 68.7, 66.9, 60.5, 45.7, 25.0, 6.3, -1.7], "polar_shift_A": [0.44, 0.43, 0.39, 0.33, 0.26, 0.17, 0.07, -0.05, -0.15, -0.24, -0.32, -0.38, -0.42, -0.43], "potential's_step_V": [-0.99, -0.98, -0.9, -0.79, -0.62, -0.39, -0.06, 0.48, 0.86, 1.11, 1.3, 1.42, 1.49, 1.52], "bonds_at_the_top_A": ["In: 1 Se at 2.65, 1 Se at 2.69, 1 Se at 2.73, 1 Se at 2.76, 1 Se at 3.04, 1 Se at 3.43", "In: 1 Se at 2.63, 1 Te at 2.80, 1 Te at 2.81, 1 Te at 2.87, 1 Se at 3.28, 1 Se at 3.53"], "largest_force_left_at_the_top_eV_per_A": 0.012}}, "other_forms_in_larger_cells": {"search": "The learned potential PET-MAD relaxed 96 shaken starts in cells of 1×1, 2×1, 1×2, 3×1 and 2×2, on the polar form's lattice. r²SCAN+rVV10 then roughly relaxed its lowest other forms, which can lead back to one that is listed above.", "r²SCAN+rVV10": [{"cell": "1×1", "energy_over_the_polar_form_meV_per_cell": 8.0, "space_group_within_0.1_A": "P3m1", "size_of_its_step_V": 0.95, "thickness_A": 6.88}, {"cell": "3×1", "energy_over_the_polar_form_meV_per_cell": 30.0, "space_group_within_0.1_A": "P1", "size_of_its_step_V": 0.09, "thickness_A": 6.81}]}, "r²SCAN+rVV10_structure_relaxed_from_a_polar_start": {"cell_A": [[3.5892, -2.0722, 0.0], [3.5892, 2.0722, 0.0], [0.0, 0.0, 21.0]], "fractional_positions": {"Se": "0.0000 0.0000 0.3363; 0.3333 0.3333 0.5124", "In": "0.3333 0.3333 0.3925; 0.6667 0.6667 0.5907", "Te": "0.0000 0.0000 0.6637"}}, "notes_on_the_results": {"doubts": ["In r²SCAN+rVV10, PBEsol, PBEsol with spin–orbit coupling and LDA the gap of the relaxed form is under 0.15 eV, or closed (bands that overlap can show as a negative gap, or as a small positive one). So small a gap is rough, since the k-mesh and the smearing can move it by a few hundredths of an eV or more.", "In PBEsol and LDA the gap closes with no polar shift or at the top, so those energies depend more on the k-mesh.", "No result for Quantum ESPRESSO: A run crashed, or ran out of time or memory."]}, "run_times": ["a search for other forms with the learned potential PET-MAD (20 atoms): 185 s on 16 vCPUs (AMD EPYC).", "single point in Quantum ESPRESSO, with no result as it stopped with an error, 2 runs: 696 to 719 s each on 16 vCPUs (AMD EPYC).", "PBEsol single point in Quantum ESPRESSO, 2 runs (5 atoms): 129 to 140 s each on 16 vCPUs (AMD EPYC)."]}